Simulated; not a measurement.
{"formula": "Sn7GeO16", "space_group": "Immm", "property": "Seebeck coefficient against doping and temperature", "of": {"carriers": "holes"}, "method": {"name": "Boltzmann equation at a constant relaxation time, on r²SCAN's bands with spin–orbit coupling", "program": "The DFT code and BoltzTraP2 26.3.1"}, "notes": ["BoltzTraP2 interpolated the bands from 88 k-points that symmetry leaves distinct, and misses further points near the edges by about 1 meV.", "Each mass is that of one parabolic band with as many holes and the same conductivity or Seebeck coefficient.", "The values without an axis are for grains of all orientations side by side.", "While one sign of carrier conducts, the coefficient depends on how the relaxation time changes with energy, and not on its length. The second set of values has scattering in proportion to the density of states, which in doped crystals missed measurements by more, nearly always falling short, and sometimes had the wrong sign.", "The highest power factor is sought among the dopings of 10¹⁷ to 10²¹ per cm³ that give the coefficient the carriers' own sign, and leave the Fermi level within 0.5 eV of the gap.", "Doping only moves the Fermi level in the static crystal's bands, which is crude at 10²¹ per cm³. Phonon drag and polarons are left out, and whether the crystal can be so doped or so heated isn't calculated.", "The remaining notes are on the crystal's structure and ground state.", "The gap of an oxide of Zn, Cd, In or tetravalent Sn in r²SCAN is often half the real one."], "caution": "Some of these results are doubtful; see the notes after them.", "structure": {"cell": {"a": 6.671, "b": 6.682, "c": 12.634}, "sites": [["Sn", "2a", 0, 0, 0], ["Sn", "4i", 0, 0, 0.2544], ["Sn", "4j", 0.5, 0, 0.1233], ["Sn", "4j", 0.5, 0, 0.3765], ["Ge", "2c", 0.5, 0.5, 0], ["O", "4e", 0.3035, 0, 0], ["O", "4f", 0.2051, 0.5, 0], ["O", "8l", 0, 0.1872, 0.3849], ["O", "8l", 0, 0.1944, 0.1268], ["O", "8m", 0.3064, 0, 0.2491]], "relaxed_in": "r²SCAN", "starting_structure": "an ordered model of a disordered alloy, made by putting other elements into a structure from the Materials Project or the Crystallography Open Database and relaxing it with the learned potential PET-OMat"}, "values": {"net_doping_per_cm3": [1e+18, 1e+19, 1e+20, 1e+21], "seebeck_coefficient_microvolt_per_K": {"300 K": [549, 352, 168, 49], "600 K": [642, 444, 251, 85], "900 K": [691, 493, 296, 113]}, "seebeck_coefficient_with_scattering_by_density_of_states_microvolt_per_K": {"300 K": [491, 296, 120, 14], "600 K": [581, 384, 192, 33], "900 K": [632, 434, 238, 58]}, "seebeck_coefficient_by_axis_microvolt_per_K": {"a": {"300 K": [549, 352, 168, 50], "600 K": [643, 445, 252, 89], "900 K": [695, 496, 301, 120]}, "b": {"300 K": [548, 352, 168, 48], "600 K": [641, 443, 250, 84], "900 K": [690, 492, 296, 115]}, "c": {"300 K": [549, 352, 169, 51], "600 K": [642, 444, 251, 79], "900 K": [686, 488, 291, 101]}}, "conductivity_over_relaxation_time_1e18_per_ohm_m_s": {"300 K": [0.017, 0.17, 1.7, 13], "600 K": [0.015, 0.15, 1.5, 11], "900 K": [0.012, 0.12, 1.2, 9.4]}, "conductivity_over_relaxation_time_by_axis_1e18_per_ohm_m_s": {"a": {"300 K": [0.019, 0.19, 1.9, 15], "600 K": [0.017, 0.17, 1.6, 13], "900 K": [0.014, 0.14, 1.4, 11]}, "b": {"300 K": [0.019, 0.19, 1.8, 14], "600 K": [0.016, 0.16, 1.6, 12], "900 K": [0.013, 0.13, 1.3, 10]}, "c": {"300 K": [0.014, 0.14, 1.3, 11], "600 K": [0.012, 0.12, 1.2, 9.2], "900 K": [0.0097, 0.097, 0.95, 7.3]}}, "undoped_seebeck_coefficient_microvolt_per_K": {"900 K": -822}, "undoped_seebeck_coefficient_with_scattering_by_density_of_states_microvolt_per_K": {"900 K": -990}, "undoped_seebeck_coefficient_by_axis_microvolt_per_K": {"a": {"900 K": -783}, "b": {"900 K": -788}, "c": {"900 K": -886}}, "undoped_conductivity_over_relaxation_time_1e18_per_ohm_m_s": {"900 K": 0.00011}, "undoped_conductivity_over_relaxation_time_by_axis_1e18_per_ohm_m_s": {"a": {"900 K": 0.0001}, "b": {"900 K": 9.9e-05}, "c": {"900 K": 0.00012}}, "undoped_carriers_of_each_sign_per_cm3": {"900 K": 830000000000000.0}, "fermi_level_below_the_valence_band_top_eV": {"300 K": [-0.1, -0.04, 0.04, 0.2], "600 K": [-0.26, -0.14, -0.01, 0.18], "900 K": [-0.45, -0.27, -0.08, 0.15]}, "conductivity_mass_in_electron_masses": {"300 K": [1.6, 1.6, 1.7, 2.2], "600 K": [1.9, 1.9, 1.9, 2.5], "900 K": [2.3, 2.3, 2.3, 3.0]}, "seebeck_mass_in_electron_masses": {"300 K": [1.5, 1.5, 1.6, 1.7], "600 K": [1.6, 1.6, 1.6, 1.5], "900 K": [1.5, 1.5, 1.5, 1.4]}, "highest_power_factor_over_relaxation_time_1e10_W_per_m_K2_s": {"300 K": 4.9, "600 K": 11, "900 K": 15}, "doping_at_that_power_factor_per_cm3": {"300 K": 2e+20, "600 K": 3e+20, "900 K": 4e+20}, "seebeck_coefficient_at_that_power_factor_microvolt_per_K": {"300 K": 137, "600 K": 157, "900 K": 178}, "gap_of_these_bands_eV": 1.75}, "ground_state": {"method": "r²SCAN", "program": "dft", "energy_above_hull_meV_per_atom": 20, "magnetic_order": "none"}, "notes_on_the_results": {"notes": ["The bands have a gap of 1.75 eV, against a gap of 1.75 eV without spin–orbit coupling.", "Within 0.3 eV of their top, the valence bands have maxima at Γ (one valley).", "The undoped values hang on the gap, and the coefficient above all on the assumption that electrons and holes have the same relaxation time. At 900 K they hold only for a perfect crystal, since a real one's defects can outnumber so few carriers. At 900 K the coefficient can be tens of μV/K off, since the sums count no state over 18 kT from the Fermi level. At 300 and 600 K the gap is too wide for the sums to give them."], "on_the_method": {"known_error": "In our only tests with gaps over 1 eV in r²SCAN, on three oxides and TiCoSb, whose gaps reach 2.2 eV, it fell short of all 14 measured coefficients, typically by a third."}}, "run_times": {"this_property": ["r²SCAN+SOC single point with band energies, 4 runs (24 atoms, 32 k-points): from 12 s (bands at 4 k-points) to 24 s (bands at 30 k-points) on 16 vCPUs (AMD EPYC), summing to 76 s.", "BoltzTraP2, band interpolation and Boltzmann transport (24 atoms, 14 bands, 88 irreducible k-points): 9 s on 4 vCPUs (AMD EPYC).", "BoltzTraP2, band interpolation and search for valleys (24 atoms, 14 bands, 88 irreducible k-points): 4 s on 4 vCPUs (AMD EPYC).", "Together these used 21 vCPU-minutes."]}}